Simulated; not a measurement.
{"series": "Crystals in Pnma with 4 Ca, 4 Sn and 4 X in the primitive cell: Hall coefficients", "what_changes": "the element X, and at times its site or the structure's type", "about": "These values are gathered from the members' own records, and the series may have further members that aren't given here. A pair of members is compared in the methods that have both. The methods disagree on it if two put it in opposite orders, each by more than any stated margin, and it's otherwise too close to tell if one is within that margin. Signs are counted likewise. A percentage is null where the mean size is within the margin. Agreement between methods doesn't show that they're right.", "quantities": [{"quantity": "the mean weak-field Hall coefficient at 295 K, for equal mean free paths, in 1e-10 m³/C", "methods_and_checks": ["Plane-wave PAW DFT, on perfect crystals at zero pressure, some of which may really be disordered, or stable only at another pressure or temperature. The main method is r²SCAN. Every method takes the main one's 0 K lattice. The transport is semiclassical, and the scattering isn't calculated: all states are assumed to have equal paths. The mean is a third of the Hall tensor's trace, and is negative for electrons. Our Hall coefficients missed their lab check, which was fixed beforehand for equal paths. In 15 nonmagnetic compounds at room temperature, two of them silicides and none an aluminide, the main method's differed from the measured ones by a median 59%, with one sign wrong, and 5 of 14 elements' signs were wrong too. For equal times the compounds' differed by 57%, with no sign wrong. With the phonons' own scattering they differed by 39%, with no sign wrong, in the 14 that gave a value. Most of the measurements are of films or were read off figures, and three doubtful ones were left out. Other studies of three of our worst misses, which we looked for only afterwards, differ from those used by up to tenfold and lie nearer to ours, so these figures may overstate our errors up to twofold."], "members": [{"member": "CaPdSn (Pnma)", "note": "In HSE06 the program warned of a possible lower state, with a gap or unpaired spins, though true metals can get that warning too. None was searched for.", "r²SCAN": -2.28, "PBEsol": -2.06, "LAK": -2.05, "HSE06": -2.28, "r²SCAN with spin–orbit coupling": -2.57}, {"member": "CaPtSn (Pnma)", "note": "In HSE06 the program warned of a possible lower state, with a gap or unpaired spins, though true metals can get that warning too. None was searched for. The mean Hall coefficient's sign depends on the scattering: r²SCAN's for equal paths is the opposite of that for equal times, and so may be wrong. In r²SCAN its bands' parts of the mean Hall coefficient for equal paths nearly cancel, so unequal scattering could change even its sign.", "r²SCAN": -1.32, "PBEsol": -1.48, "LAK": -1.45, "HSE06": -2.01, "r²SCAN with spin–orbit coupling": -0.895}], "agreement": {"margin": 0.05, "all methods": {"on_each_member's_sign": {"agree": 2, "disagree": 0}, "on_each_pair's_order": {"agree": 1, "disagree": 0}}, "PBEsol against r²SCAN": {"on_each_member's_sign": {"agree": 2, "disagree": 0}, "on_each_pair's_order": {"agree": 1, "disagree": 0}, "mean_difference": 0.03, "mean_absolute_difference_as_percent_of_the_mean_size": 10.6, "mean_absolute_difference_in_changes_between_members_as_percent_of_their_mean_size": 39.6}, "LAK against r²SCAN": {"on_each_member's_sign": {"agree": 2, "disagree": 0}, "on_each_pair's_order": {"agree": 1, "disagree": 0}, "mean_difference": 0.05, "mean_absolute_difference_as_percent_of_the_mean_size": 10.0, "mean_absolute_difference_in_changes_between_members_as_percent_of_their_mean_size": 37.5}, "HSE06 against r²SCAN": {"on_each_member's_sign": {"agree": 2, "disagree": 0}, "on_each_pair's_order": {"agree": 1, "disagree": 0}, "mean_difference": -0.345, "mean_absolute_difference_as_percent_of_the_mean_size": 19.2, "mean_absolute_difference_in_changes_between_members_as_percent_of_their_mean_size": 71.9}, "r²SCAN with spin–orbit coupling against r²SCAN": {"on_each_member's_sign": {"agree": 2, "disagree": 0}, "on_each_pair's_order": {"agree": 1, "disagree": 0}, "mean_difference": 0.0675, "mean_absolute_difference_as_percent_of_the_mean_size": 19.9, "mean_absolute_difference_in_changes_between_members_as_percent_of_their_mean_size": 74.5}}}, {"quantity": "the mean weak-field Hall coefficient at 295 K, for equal relaxation times, in 1e-10 m³/C", "methods_and_checks": ["Plane-wave PAW DFT, on perfect crystals at zero pressure, some of which may really be disordered, or stable only at another pressure or temperature. The main method is r²SCAN. Every method takes the main one's 0 K lattice. The transport is semiclassical, and the scattering isn't calculated: all states are assumed to have equal times. The mean is a third of the Hall tensor's trace, and is negative for electrons. Our Hall coefficients missed their lab check, which was fixed beforehand for equal paths. In 15 nonmagnetic compounds at room temperature, two of them silicides and none an aluminide, the main method's differed from the measured ones by a median 59%, with one sign wrong, and 5 of 14 elements' signs were wrong too. For equal times the compounds' differed by 57%, with no sign wrong. With the phonons' own scattering they differed by 39%, with no sign wrong, in the 14 that gave a value. Most of the measurements are of films or were read off figures, and three doubtful ones were left out. Other studies of three of our worst misses, which we looked for only afterwards, differ from those used by up to tenfold and lie nearer to ours, so these figures may overstate our errors up to twofold."], "members": [{"member": "CaPdSn (Pnma)", "note": "In HSE06 the program warned of a possible lower state, with a gap or unpaired spins, though true metals can get that warning too. None was searched for.", "r²SCAN": -0.459, "PBEsol": -0.864, "LAK": -0.313, "HSE06": -0.712, "r²SCAN with spin–orbit coupling": -0.468}, {"member": "CaPtSn (Pnma)", "note": "In HSE06 the program warned of a possible lower state, with a gap or unpaired spins, though true metals can get that warning too. None was searched for. The mean Hall coefficient's sign depends on the scattering: r²SCAN's for equal paths is the opposite of that for equal times, and so may be wrong. In r²SCAN its bands' parts of the mean Hall coefficient for equal paths nearly cancel, so unequal scattering could change even its sign.", "r²SCAN": 0.441, "PBEsol": 0.301, "LAK": 0.441, "HSE06": -0.121, "r²SCAN with spin–orbit coupling": -0.165}], "agreement": {"margin": 0.05, "all methods": {"on_each_member's_sign": {"agree": 1, "disagree": 1}, "on_each_pair's_order": {"agree": 1, "disagree": 0}}, "PBEsol against r²SCAN": {"on_each_member's_sign": {"agree": 2, "disagree": 0}, "on_each_pair's_order": {"agree": 1, "disagree": 0}, "mean_difference": -0.272, "mean_absolute_difference_as_percent_of_the_mean_size": 60.6, "mean_absolute_difference_in_changes_between_members_as_percent_of_their_mean_size": 29.4}, "LAK against r²SCAN": {"on_each_member's_sign": {"agree": 2, "disagree": 0}, "on_each_pair's_order": {"agree": 1, "disagree": 0}, "mean_difference": 0.073, "mean_absolute_difference_as_percent_of_the_mean_size": 16.2, "mean_absolute_difference_in_changes_between_members_as_percent_of_their_mean_size": 16.2}, "HSE06 against r²SCAN": {"on_each_member's_sign": {"agree": 1, "disagree": 1}, "on_each_pair's_order": {"agree": 1, "disagree": 0}, "mean_difference": -0.407, "mean_absolute_difference_as_percent_of_the_mean_size": 90.6, "mean_absolute_difference_in_changes_between_members_as_percent_of_their_mean_size": 34.3}, "r²SCAN with spin–orbit coupling against r²SCAN": {"on_each_member's_sign": {"agree": 1, "disagree": 1}, "on_each_pair's_order": {"agree": 1, "disagree": 0}, "mean_difference": -0.307, "mean_absolute_difference_as_percent_of_the_mean_size": 68.3, "mean_absolute_difference_in_changes_between_members_as_percent_of_their_mean_size": 66.3}}}, {"quantity": "the transverse magnetoresistance at 295 K, in 10 T and for a path of 10 nm, in %", "methods_and_checks": ["Plane-wave PAW DFT, on perfect crystals at zero pressure, some of which may really be disordered, or stable only at another pressure or temperature. The main method is r²SCAN. Every method takes the main one's 0 K lattice. The transport is semiclassical, and the scattering isn't calculated: all states are assumed to have equal paths. It's a mean over three axes at right angles, and has no lab check."], "members": [{"member": "CaPdSn (Pnma)", "note": "In HSE06 the program warned of a possible lower state, with a gap or unpaired spins, though true metals can get that warning too. None was searched for.", "r²SCAN": 1.7, "PBEsol": 2.0, "LAK": 1.6, "HSE06": 1.6, "r²SCAN with spin–orbit coupling": 1.9}, {"member": "CaPtSn (Pnma)", "note": "In HSE06 the program warned of a possible lower state, with a gap or unpaired spins, though true metals can get that warning too. None was searched for.", "r²SCAN": 1.9, "PBEsol": 2.1, "LAK": 1.9, "HSE06": 1.7, "r²SCAN with spin–orbit coupling": 2.0}], "agreement": {"margin": 0.01, "all methods": {"on_each_member's_sign": {"agree": 2, "disagree": 0}, "on_each_pair's_order": {"agree": 1, "disagree": 0}}, "PBEsol against r²SCAN": {"on_each_member's_sign": {"agree": 2, "disagree": 0}, "on_each_pair's_order": {"agree": 1, "disagree": 0}, "mean_difference": 0.25, "mean_absolute_difference_as_percent_of_the_mean_size": 13.9, "mean_absolute_difference_in_changes_between_members_as_percent_of_their_mean_size": 50.0}, "LAK against r²SCAN": {"on_each_member's_sign": {"agree": 2, "disagree": 0}, "on_each_pair's_order": {"agree": 1, "disagree": 0}, "mean_difference": -0.05, "mean_absolute_difference_as_percent_of_the_mean_size": 2.8, "mean_absolute_difference_in_changes_between_members_as_percent_of_their_mean_size": 50.0}, "HSE06 against r²SCAN": {"on_each_member's_sign": {"agree": 2, "disagree": 0}, "on_each_pair's_order": {"agree": 1, "disagree": 0}, "mean_difference": -0.15, "mean_absolute_difference_as_percent_of_the_mean_size": 8.3, "mean_absolute_difference_in_changes_between_members_as_percent_of_their_mean_size": 50.0}, "r²SCAN with spin–orbit coupling against r²SCAN": {"on_each_member's_sign": {"agree": 2, "disagree": 0}, "on_each_pair's_order": {"agree": 1, "disagree": 0}, "mean_difference": 0.15, "mean_absolute_difference_as_percent_of_the_mean_size": 8.3, "mean_absolute_difference_in_changes_between_members_as_percent_of_their_mean_size": 50.0}}}]}